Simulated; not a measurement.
{"material": "amorphous SiO₂/largely crystalline HfO₂ with an oxide layer of 50% Cs and 50% Tl", "family": "dipole layers between amorphous silica and largely crystalline hafnia", "design": {"dopant": "Tl", "codopant": "Cs", "share": 50}, "added_cations_1e14_per_cm2": {"Cs": 3.63, "Tl": 3.63}, "method": "Learned potentials made this structure. NEP89 quenched the two films, and PET-MAD relaxed them, and then, with every mass set to 25 u, melted the middle of the stack at 5000 K, held it at 3200 K for 4.5 ps, cooled it to 1400 K in 9 ps and then to 100 K, and relaxed it. r²SCAN at 500 eV (PAW, Γ point, dipole correction) then relaxed it for up to 12 steps, towards 0.12 eV/Å. Atoms tagged 0 stayed where the potentials put them, and those tagged 2 moved as one body. The undoped stacks' and crystalline oxides' values were calculated beforehand in the DFT code, with the same PAW files. A threshold shift is the vacuum step of a blank, which is the same stack with a layer of HfO₂, less this stack's.", "check_against_measurements": "This method missed its check: for six elements, differences between mean shifts were 0.32 V off, where 0.25 was allowed and predicting no change gives 0.44. That supports a large change's direction, and not its size. The other quantities are unchecked. No measured shift was compared for Cs. No measured shift was compared for Tl.", "limits": "There is no silicon channel, gate metal or fixed charge, and the layer was put at the interface by hand. The potentials have no explicit long-range electrostatics. PET-MAD's energies favour large dipoles more than r²SCAN's do, so it probably exaggerates differences between layers. The slab's free faces can set its gap. The melt's height is fixed by an assumed volume for each oxide, which the added thickness mostly repeats.", "note": "This is one small glass. Its step scatters from glass to glass by 0.6 to 1.2 V, depending on the layer, so only the mean of many is a prediction. A state's shares are as the DFT code divides it among the atoms, and another division would give other shares.", "zero_of_the_shifts": "The blank only adds HfO₂ to HfO₂, which should shift nothing, yet its vacuum step lies 0.26 ± 0.05 V from that of the stack with no layer, for an unknown cause. So the zero of these shifts is unsure by about that much, and those from the blank were mostly more negative than the measured ones.", "threshold_shift_of_all_cells_V": {"mean": -1.722, "standard_error": 0.103, "cells": 122, "mean_from_the_stack_with_no_layer": -1.457}, "r2SCAN": {"vacuum_step_hafnia_less_silica_eV": -0.307, "slab_gap_eV": 3.542, "highest_filled_state_shares": {"O": 0.56, "Si": 0.0, "Hf": 0.04, "Cs": 0.01, "Tl": 0.38}, "lowest_empty_state_shares": {"O": 0.49, "Si": 0.06, "Hf": 0.09, "Cs": 0.06, "Tl": 0.3}, "threshold_shift_V": -1.081, "largest_force_left_eV_per_angstrom": 0.096, "dopants": {"Cs": {"effective_coordination_number": 5.78, "oxygen_bond_angstrom": 3.189, "share_of_its_oxygens_on_Si": 0.55, "share_of_its_oxygens_on_Hf": 0.45}, "Tl": {"effective_coordination_number": 2.25, "oxygen_bond_angstrom": 2.374, "share_of_its_oxygens_on_Si": 0.12, "share_of_its_oxygens_on_Hf": 0.88}}, "Si_O_Si_bridges": 48, "oxygens_on_one_Si": 1, "O_O_bonds": 0}, "structure_from_the_learned_potentials": {"cell_angstrom": [10.5, 10.5, 30.0], "elements": "O O O Si O O Si Si O O O O O O Si O O Si Si O O O Si O O Si Si Si Si O O O Si Si O O O O O O O O O Si O Si O O O O O O Si Si Si O Si O Si O Si O O Si O Si Si O O O O O O O Hf O O O Hf O O O Hf O O O O Hf Hf Hf O Hf Hf Hf O Hf Hf O Hf O Hf Hf O O O Hf Hf O O O O O Hf O O O Hf O O O Hf Hf O Hf O Hf Hf O O O O O O O O O Hf O O O O O O O Cs O Tl O Tl O Tl Tl Cs Cs Cs O", "tags": "001010111011001110000110000011110101011110001100110011000111111100001100212122211211121222112121112111212212211112122212222121111112221122221212111111111111", "positions_angstrom": [[1.993, 1.491, 8.934], [4.124, 2.274, 7.537], [2.047, 9.074, 12.368], [9.264, 4.665, 6.013], [8.808, 9.187, 10.265], [5.684, 2.677, 5.506], [4.734, 9.86, 9.58], [3.729, 3.876, 11.279], [8.006, 1.148, 10.12], [8.797, 4.752, 7.567], [7.164, 8.164, 12.158], [0.904, 5.725, 9.769], [2.145, 7.383, 7.997], [10.11, 0.345, 8.689], [6.341, 5.306, 10.657], [9.912, 8.642, 12.467], [3.548, 3.562, 9.726], [0.971, 0.713, 7.927], [4.201, 2.12, 5.931], [4.209, 0.537, 5.569], [8.827, 8.846, 6.022], [3.7, 2.514, 12.155], [8.642, 10.426, 9.258], [0.707, 1.694, 6.644], [6.186, 9.282, 6.002], [2.077, 8.446, 6.764], [9.853, 7.606, 6.332], [4.667, 9.713, 6.39], [4.558, 1.164, 11.825], [4.685, 8.098, 12.598], [7.711, 5.097, 11.546], [6.595, 4.573, 9.228], [0.854, 7.152, 8.962], [8.837, 3.952, 11.333], [7.365, 2.613, 7.636], [5.13, 4.62, 11.508], [4.688, 10.034, 7.978], [4.112, 8.528, 10.22], [0.993, 6.652, 12.288], [0.828, 8.243, 10.182], [4.047, 0.108, 12.906], [10.065, 7.369, 7.959], [2.804, 2.816, 5.358], [7.881, 3.848, 8.554], [4.212, 0.757, 10.29], [7.647, 1.32, 11.69], [1.689, 9.894, 7.369], [1.978, 3.761, 7.635], [10.326, 4.37, 11.795], [5.964, 6.816, 10.418], [3.549, 8.567, 6.089], [7.71, 10.076, 8.026], [3.503, 9.074, 13.196], [1.035, 5.357, 11.348], [2.926, 2.761, 8.504], [8.186, 3.61, 5.34], [1.425, 3.113, 6.25], [6.159, 9.614, 10.408], [8.451, 9.059, 11.846], [8.25, 0.062, 12.493], [5.617, 8.21, 11.208], [8.472, 2.633, 12.203], [6.102, 1.589, 12.003], [0.833, 8.184, 11.81], [9.304, 6.249, 5.596], [7.235, 2.443, 6.014], [7.643, 9.903, 6.415], [7.726, 0.898, 5.724], [8.912, 3.549, 9.774], [2.415, 4.65, 11.769], [0.268, 4.088, 5.679], [0.856, 7.983, 5.781], [8.327, 4.862, 24.608], [9.55, 8.36, 20.988], [1.783, 3.11, 24.232], [6.533, 2.791, 19.599], [8.325, 1.363, 24.604], [0.312, 10.111, 22.847], [9.698, 8.36, 23.133], [4.064, 10.082, 18.911], [5.725, 4.773, 17.252], [0.31, 3.112, 22.845], [5.435, 8.537, 19.152], [1.523, 1.354, 20.939], [9.439, 3.129, 18.964], [3.034, 10.118, 22.649], [4.21, 8.438, 21.014], [1.784, 10.111, 24.234], [1.784, 6.609, 24.228], [7.034, 6.61, 24.236], [7.123, 5.148, 20.126], [2.77, 3.09, 20.529], [4.45, 8.362, 23.13], [2.797, 10.124, 20.526], [3.078, 8.362, 24.6], [8.214, 9.919, 20.507], [8.439, 6.609, 20.519], [9.513, 4.867, 21.023], [7.03, 3.11, 24.233], [4.137, 1.356, 20.947], [8.214, 3.313, 20.499], [0.446, 4.832, 18.87], [0.635, 1.361, 24.66], [1.432, 2.889, 18.889], [3.078, 4.86, 24.598], [9.698, 1.361, 23.133], [0.208, 1.355, 19.435], [5.887, 8.364, 24.66], [5.56, 3.109, 22.842], [1.425, 10.293, 18.909], [9.164, 1.368, 20.936], [0.602, 8.336, 17.013], [5.216, 1.356, 18.955], [3.036, 6.612, 22.644], [1.645, 6.639, 18.9], [5.562, 6.612, 22.846], [4.445, 1.36, 23.133], [0.637, 4.863, 24.658], [0.721, 4.892, 16.983], [8.286, 10.111, 22.649], [7.033, 10.111, 24.232], [9.696, 4.861, 23.133], [8.328, 8.361, 24.606], [5.394, 4.696, 19.146], [0.637, 8.358, 24.659], [2.91, 6.616, 20.499], [0.424, 8.367, 18.974], [4.49, 6.624, 19.146], [9.576, 6.601, 18.876], [4.039, 3.127, 18.924], [4.215, 4.788, 21.004], [8.284, 6.611, 22.65], [0.312, 6.61, 22.838], [5.886, 4.86, 24.657], [6.009, 8.392, 17.342], [7.106, 8.104, 20.256], [4.449, 4.86, 23.128], [5.884, 1.36, 24.659], [3.031, 3.106, 22.645], [3.076, 1.362, 24.608], [1.731, 8.387, 20.622], [8.282, 3.114, 22.648], [9.437, 10.108, 18.97], [5.564, 10.112, 22.84], [0.85, 1.299, 11.952], [3.213, 8.819, 14.716], [7.317, 3.205, 16.499], [1.737, 4.838, 20.565], [9.82, 6.513, 16.049], [5.675, 1.449, 17.083], [1.422, 10.116, 15.87], [7.28, 10.153, 16.452], [3.088, 2.952, 16.162], [6.343, 6.79, 14.879], [3.127, 6.672, 16.489], [6.563, 10.452, 19.566]]}, "structure_after_r2SCAN": {"cell_angstrom": [10.5, 10.5, 30.0], "elements": "O O O Si O O Si Si O O O O O O Si O O Si Si O O O Si O O Si Si Si Si O O O Si Si O O O O O O O O O Si O Si O O O O O O Si Si Si O Si O Si O Si O O Si O Si Si O O O O O O O Hf O O O Hf O O O Hf O O O O Hf Hf Hf O Hf Hf Hf O Hf Hf O Hf O Hf Hf O O O Hf Hf O O O O O Hf O O O Hf O O O Hf Hf O Hf O Hf Hf O O O O O O O O O Hf O O O O O O O Cs O Tl O Tl O Tl Tl Cs Cs Cs O", "tags": "001010111011001110000110000011110101011110001100110011000111111100001100212122211211121222112121112111212212211112122212222121111112221122221212111111111111", "positions_angstrom": [[1.993, 1.491, 8.934], [4.124, 2.274, 7.537], [2.087, 9.098, 12.391], [9.264, 4.665, 6.013], [8.816, 9.186, 10.264], [5.684, 2.677, 5.506], [4.742, 9.82, 9.582], [3.726, 3.837, 11.282], [7.981, 1.138, 10.112], [8.797, 4.752, 7.567], [7.207, 8.121, 12.141], [0.899, 5.72, 9.76], [2.145, 7.383, 7.997], [10.11, 0.345, 8.689], [6.347, 5.263, 10.66], [9.947, 8.654, 12.46], [3.564, 3.556, 9.722], [0.971, 0.713, 7.927], [4.201, 2.12, 5.931], [4.209, 0.537, 5.569], [8.827, 8.846, 6.022], [3.681, 2.471, 12.154], [8.654, 10.426, 9.262], [0.707, 1.694, 6.644], [6.186, 9.282, 6.002], [2.077, 8.446, 6.764], [9.853, 7.606, 6.332], [4.667, 9.713, 6.39], [4.558, 1.132, 11.811], [4.711, 8.045, 12.572], [7.737, 5.038, 11.514], [6.587, 4.544, 9.224], [0.854, 7.152, 8.962], [8.884, 3.906, 11.302], [7.365, 2.613, 7.636], [5.145, 4.567, 11.518], [4.688, 10.034, 7.978], [4.142, 8.466, 10.184], [1.026, 6.676, 12.261], [0.855, 8.248, 10.17], [4.131, 0.071, 12.931], [10.065, 7.369, 7.959], [2.804, 2.816, 5.358], [7.881, 3.848, 8.554], [4.221, 0.716, 10.286], [7.65, 1.3, 11.682], [1.689, 9.894, 7.369], [1.978, 3.761, 7.635], [10.348, 4.372, 11.794], [5.997, 6.774, 10.423], [3.549, 8.567, 6.089], [7.71, 10.076, 8.026], [3.559, 9.031, 13.19], [1.059, 5.367, 11.342], [2.926, 2.761, 8.504], [8.186, 3.61, 5.34], [1.425, 3.113, 6.25], [6.168, 9.585, 10.41], [8.478, 9.046, 11.849], [8.232, 0.044, 12.498], [5.655, 8.172, 11.206], [8.499, 2.609, 12.199], [6.102, 1.604, 11.99], [0.876, 8.224, 11.798], [9.304, 6.249, 5.596], [7.235, 2.443, 6.014], [7.643, 9.903, 6.415], [7.726, 0.898, 5.724], [8.933, 3.519, 9.744], [2.44, 4.66, 11.77], [0.268, 4.088, 5.679], [0.856, 7.983, 5.781], [9.28, 3.638, 24.164], [10.507, 7.123, 20.521], [2.735, 1.886, 23.788], [7.486, 1.563, 19.169], [9.277, 0.139, 24.16], [1.264, 8.887, 22.403], [10.65, 7.136, 22.689], [4.999, 8.869, 18.478], [6.73, 3.507, 16.8], [1.262, 1.888, 22.401], [6.372, 7.323, 18.712], [2.474, 0.14, 20.485], [10.39, 1.928, 18.517], [3.987, 8.894, 22.205], [5.178, 7.209, 20.556], [2.736, 8.887, 23.79], [2.736, 5.385, 23.784], [7.987, 5.386, 23.792], [8.073, 3.915, 19.665], [3.721, 1.869, 20.088], [5.402, 7.138, 22.686], [3.741, 8.896, 20.092], [4.03, 7.138, 24.156], [9.15, 8.695, 20.066], [9.372, 5.359, 20.089], [10.464, 3.634, 20.589], [7.983, 1.886, 23.789], [5.09, 0.135, 20.502], [9.17, 2.088, 20.062], [1.414, 3.602, 18.395], [1.587, 0.137, 24.216], [2.387, 1.67, 18.441], [4.03, 3.636, 24.154], [10.65, 0.137, 22.689], [1.148, 0.142, 18.99], [6.839, 7.14, 24.216], [6.512, 1.885, 22.398], [2.341, 9.025, 18.507], [10.122, 0.154, 20.49], [1.297, 7.154, 16.647], [6.169, 0.13, 18.546], [3.989, 5.388, 22.2], [2.601, 5.448, 18.423], [6.515, 5.388, 22.402], [5.397, 0.136, 22.689], [1.589, 3.639, 24.214], [1.624, 3.668, 16.488], [9.238, 8.887, 22.205], [7.985, 8.887, 23.788], [10.648, 3.637, 22.689], [9.28, 7.137, 24.162], [6.344, 3.471, 18.693], [1.589, 7.134, 24.215], [3.88, 5.39, 20.037], [1.328, 7.111, 18.637], [5.446, 5.397, 18.665], [10.518, 5.321, 18.452], [4.998, 1.899, 18.486], [5.174, 3.572, 20.549], [9.237, 5.387, 22.206], [1.264, 5.386, 22.394], [6.838, 3.636, 24.213], [6.854, 7.227, 16.861], [8.082, 6.866, 19.736], [5.401, 3.636, 22.684], [6.836, 0.136, 24.215], [3.983, 1.882, 22.201], [4.029, 0.138, 24.164], [2.693, 7.142, 20.226], [9.234, 1.89, 22.204], [10.356, 8.902, 18.544], [6.516, 8.888, 22.396], [0.724, 1.673, 13.56], [3.32, 8.744, 14.715], [8.274, 1.932, 16.094], [2.699, 3.628, 20.089], [10.604, 5.335, 15.751], [6.663, 0.217, 16.665], [1.369, 9.302, 15.921], [8.095, 8.938, 15.88], [4.108, 1.693, 15.752], [7.173, 5.542, 14.561], [3.86, 6.08, 15.898], [7.483, 9.221, 19.173]]}, "run_times": ["melt and quench of 2 cells with the learned potential PET-MAD, 64 runs (156 atoms): 1,880 to 4,487 s each on 4 vCPUs (AMD EPYC, Intel Xeon).", "r²SCAN relaxation, 124 runs (156 atoms): 123 to 1,184 s each on 16 vCPUs (AMD EPYC, Intel Xeon).", "HSE06 single point, 4 runs (156 atoms): 455 to 1,571 s each on 16 vCPUs (AMD EPYC, Intel Xeon)."]}